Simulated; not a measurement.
{"formula": "CeCoC2", "space_group": "Cc", "property": "plasma frequency and Fermi velocity", "method": {"name": "r²SCAN", "program": "The DFT code and BoltzTraP2 26.3.1", "known_error": "In our tests on 28 metals, its plasma frequencies missed the measured ones by 13% in the median and were mostly too high, most of all in the magnets Fe and FeSn, at 1.7 and 2.6 times the measured."}, "notes": ["BoltzTraP2 interpolated the bands from 1531 irreducible k-points. The sums over the Fermi surface are at 300 K, without spin–orbit coupling, averaged over magnetic domains. The plasma frequency is Drude's, unscreened. All electrons are taken to have one mean free path λ, which isn't calculated. Correlations that make electrons heavier are left out.", "These are the figures of the magnetic order that is given, and can change much with that order.", "Where Ce's 4f states lie at the Fermi level, their correlation can make the real velocity and plasma frequency far lower.", "The remaining notes are on the crystal's structure and ground state.", "r²SCAN leaves the 4f electron of trivalent Ce at the Fermi level, which can make an insulator a metal. A partly filled 4f shell has several states in r²SCAN, and a calculation can end in one that is up to 0.1 eV per atom above the lowest.", "r²SCAN can give a metal moments that are too large, or that the real one lacks, and can choose the wrong order."], "caution": "The crystal's structure or ground state is in some doubt; see the notes after the results.", "values": {"plasma_frequency_eV": 1.09, "rms_fermi_velocity_1e5_m_per_s": 0.95, "resistivity_times_mean_free_path_1e-16_ohm_m2": 47.3, "lowest_plasma_frequency_eV": 0.95, "highest_plasma_frequency_eV": 1.2, "resistivity_times_mean_free_path_along_best_axis_1e-16_ohm_m2": 38.0, "resistivity_times_mean_free_path_along_worst_axis_1e-16_ohm_m2": 64.6}, "structure": {"cell": {"a": 5.321, "b": 5.326, "c": 7.349, "beta": 101.09}, "sites": [["Ce", "4a", 0, 0.067, 0], ["Co", "4a", 0.0552, 0.4302, 0.6947], ["C", "4a", 0.327, 0.1817, 0.7732], ["C", "4a", 0.4811, 0.0758, 0.9266]], "relaxed_in": "r²SCAN", "starting_structure": "a calculated one from the Materials Project"}, "ground_state": {"method": "r²SCAN", "program": "dft", "energy_above_hull_meV_per_atom": 0, "magnetic_order": "antiferromagnetic", "kind_of_order_is_decided_in_this_method": false}, "notes_on_the_results": {"notes": ["The plasma frequency is 1.20 eV at 5° from the normal to the bc plane, 1.10 along b and 0.95 at 5° from c, with a root mean square of 1.09. On their own k-mesh, these sums have 0.64 states per eV and atom at the Fermi level.", "The resistivity times λ is 38.0 × 10⁻¹⁶ Ω m² at 19° from the normal to the bc plane, 46.0 along b and 64.6 at 19° from c, with a harmonic mean of 47.3.", "The remaining notes are on the crystal's structure and ground state.", "The magnetic order is undecided, since the lowest states are too close to rank with confidence."]}, "run_times": {"this_property": ["r²SCAN single point with band energies, 7 runs (16 atoms, 480 k-points, spin-polarised): from 9.3 min (bands at 320 k-points) to 13 min (bands at 510 k-points) on 32 vCPUs (AMD EPYC), summing to 76 min.", "BoltzTraP2, band interpolation and Boltzmann transport, 3 runs (16 atoms, 14 bands): from 4 s (182 irreducible k-points) to 12 s (1,531 irreducible k-points) on 4 vCPUs, summing to 21 s.", "Together these used 41 vCPU-hours."]}}